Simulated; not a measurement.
{"formula": "MnNiCu2", "space_group": "I4/mmm", "property": "orbital make-up of the electronic states", "method": {"name": "r²SCAN, with Löwdin's projections of the states", "program": "our DFT code", "known_error": "In our tests on 61 crystals, our DFT code and VASP agreed within 0.05 eV on a centre and 1 point on a share nine times in ten, but another choice of orbitals often changes a share by 10 to 60% of itself, and typically moves a centre by 0.1 eV, or by 0.3 for an early metal's d and 0.7 for a metal's p."}, "notes": ["Our DFT code projects the states on free atoms' orbitals, made orthogonal by Löwdin's method, and our own script averages over energy, so counts and shares are approximate.", "A shell's centre is the mean energy of the middle 80% of its filled states, over all its element's atoms, and its marks are the means around their 10% and 90% points. Its count includes its share of the bonds, so a formally empty shell has one too.", "Energies are from the Fermi level, and states are counted down to −12 eV. A shell may have gaps between its marks, so its centre is a mean and needn't be a level. Weight in a distant band can pull a mark far out, and the centre too.", "Densities of states are of both spins, and are converged to about 5%, except beside narrow peaks and in dips. Those at the Fermi level are averaged over about 0.1 eV, so beside a steep edge they take in its tail.", "The remaining notes are on the crystal's structure and ground state.", "r²SCAN can give a metal moments that are too large, or that the real one lacks, and can choose the wrong order."], "caution": "Some of these results are doubtful; see the notes after them.", "values": {"filled_shells": {"Mn 3d": {"electrons_per_atom": 5.7, "centre_eV": -2.9, "lower_mark_eV": -4.8, "upper_mark_eV": -1.1}, "Ni 3d": {"electrons_per_atom": 9.0, "centre_eV": -1.73, "lower_mark_eV": -3.8, "upper_mark_eV": -0.7}, "Cu 3d": {"electrons_per_atom": 9.7, "centre_eV": -3.17, "lower_mark_eV": -4.5, "upper_mark_eV": -1.7}}, "states_at_the_fermi_level_per_eV_per_atom": 0.38, "mean_states_per_eV_per_atom_in_ranges_from_the_fermi_level": {"−1.5 to 0 eV": 1.26, "−0.3 to 0 eV": 0.39, "0 to 0.3 eV": 0.37, "0 to 1.5 eV": 0.37}, "shares_at_the_fermi_level_percent": {"Ni 3d": 27, "Mn 3d": 16, "Cu 3d": 15, "the rest": 42}, "states_at_the_fermi_level_per_eV_per_atom_of_its_element": {"Mn 3d": 0.24, "Ni 3d": 0.42, "Cu 3d": 0.11}}, "structure": {"cell": {"a": 3.545, "c": 7.512}, "sites": [["Mn", "2a", 0, 0, 0], ["Ni", "2b", 0, 0, 0.5], ["Cu", "4d", 0, 0.5, 0.25]], "relaxed_in": "r²SCAN", "starting_structure": "a calculated one from the Alexandria database"}, "ground_state": {"method": "r²SCAN", "program": "our DFT code", "energy_above_hull_meV_per_atom": 64, "magnetic_order": "ferromagnetic"}, "notes_on_the_results": {"notes": ["Within 1.5 eV of the Fermi level the density of states, per eV and atom and averaged over about 0.1 eV, is highest (2.62) at −1.15 eV. Within 1.5 eV of the Fermi level it is lowest (0.30) at +0.55 eV.", "The rest of the states lies in shells that aren't named, such as most elements' outer s, or in no orbital, as between the atoms. At the Fermi level it is so large that the named shells are a poor description. Most metals' empty p shells aren't projected on, so their neighbours' counts and shares take in part of that weight."]}, "run_times": {"this_property": ["Our DFT code, r²SCAN single point with density of states (4 atoms, 11×11×11 k-mesh, 20×20×20 k-mesh for the density of states, spin-polarised): 22 s on 16 vCPUs (Intel Xeon)."]}}